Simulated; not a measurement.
{"series": "Capture at the levels of F_O in bixbyite Sc₂O₃", "what_changes": "the charge", "about": "These values are gathered from the members' own records, and the series may have further members that aren't given here. A pair of members is compared in the methods that have both. The methods disagree on it if two put it in opposite orders, each by more than any stated margin, and it's otherwise too close to tell if one is within that margin. Signs are counted likewise. A percentage is null where the mean size is within the margin. Agreement between methods doesn't show that they're right.", "quantities": [{"quantity": "the level above the valence band, in eV", "methods_and_checks": ["DFT, in supercells of 120 to 224 sites, with the screened hybrid HSE06, r²SCAN with 1/ε∞ of exact exchange (DD-r²SCAN), the middle-range hybrid HISS and plain r²SCAN. Each has its own band edges and its own curves, along the line between the two charges' minima. A small v is a vacancy. HSE06's levels passed their lab check, missing 55 measured ones, mostly in Si, Ge and GaN, by 0.13 eV on average (10% of the gap), while HISS's and r²SCAN's failed it. HSE06's differences within a host missed by 0.14 eV, nearly their own mean size, its only three in oxides were about 0.4 eV too shallow, and no gate oxide or silicon nitride was checked."], "members": [{"member": "(+1/0)", "HSE06": 5.28, "DD-r²SCAN": 5.86, "HISS": 6.03, "r²SCAN": 4.42}, {"member": "(0/-1)", "note": "It's outside the gap in r²SCAN.", "HSE06": 5.38, "DD-r²SCAN": 6.03, "HISS": 6.18, "r²SCAN": 4.56}], "agreement": {"margin": 0.03, "all methods": {"on_each_member's_sign": {"agree": 2, "disagree": 0}, "on_each_pair's_order": {"disagree": 0}}, "DD-r²SCAN against HSE06": {"on_each_member's_sign": {"agree": 2, "disagree": 0}, "on_each_pair's_order": {"disagree": 0}, "mean_difference": 0.615, "mean_absolute_difference_as_percent_of_the_mean_size": 11.5, "mean_absolute_difference_in_changes_between_members_as_percent_of_their_mean_size": 70.0}, "HISS against HSE06": {"on_each_member's_sign": {"agree": 2, "disagree": 0}, "on_each_pair's_order": {"disagree": 0}, "mean_difference": 0.775, "mean_absolute_difference_as_percent_of_the_mean_size": 14.5, "mean_absolute_difference_in_changes_between_members_as_percent_of_their_mean_size": 50.0}, "r²SCAN against HSE06": {"on_each_member's_sign": {"agree": 2, "disagree": 0}, "on_each_pair's_order": {"disagree": 0}, "mean_difference": -0.84, "mean_absolute_difference_as_percent_of_the_mean_size": 15.8, "mean_absolute_difference_in_changes_between_members_as_percent_of_their_mean_size": 40.0}}}, {"quantity": "the mean of the two charges' relaxation energies, in eV", "methods_and_checks": ["DFT, in supercells of 120 to 224 sites, with the screened hybrid HSE06, r²SCAN with 1/ε∞ of exact exchange (DD-r²SCAN), the middle-range hybrid HISS and plain r²SCAN. Each has its own band edges and its own curves, along the line between the two charges' minima. A small v is a vacancy. These missed their lab check: 20 in HSE06, mostly in GaN, were too large by 0.17 eV on average (53% of their mean), as an offset and not a factor, though changes within a host were good to 28%."], "members": [{"member": "(+1/0)", "note": "HSE06's, DD-r²SCAN's, HISS's and r²SCAN's rest on an extended curve.", "HSE06": 1.25, "DD-r²SCAN": 1.29, "HISS": 1.33}, {"member": "(0/-1)", "note": "r²SCAN's rests on an extended curve.", "HSE06": 0.92, "DD-r²SCAN": 0.97, "HISS": 1.01, "r²SCAN": 0.73}]}, {"quantity": "the classical barrier to capturing an electron, in eV, where the level is in the gap and the curves give one under 2.5", "methods_and_checks": ["DFT, in supercells of 120 to 224 sites, with the screened hybrid HSE06, r²SCAN with 1/ε∞ of exact exchange (DD-r²SCAN), the middle-range hybrid HISS and plain r²SCAN. Each has its own band edges and its own curves, along the line between the two charges' minima. A small v is a vacancy. These missed their lab check: half of 16 in HSE06 were 0.12 to 2.3 eV where the measured activation energy is under 0.09, so a high one doesn't show that the real capture is slow."], "members": [{"member": "(+1/0)", "note": "HSE06's, DD-r²SCAN's, HISS's and r²SCAN's rest on an extended curve.", "DD-r²SCAN": 0.03, "HISS": 0.08}, {"member": "(0/-1)", "DD-r²SCAN": 0.02, "HISS": 0.07}]}]}